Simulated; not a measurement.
{"formula": "Mn2TeSe2", "space_group": "Immm", "property": "plasma frequency and Fermi velocity", "method": {"name": "r²SCAN", "program": "The DFT code and BoltzTraP2 26.3.1", "known_error": "In our tests on 28 metals, its plasma frequencies missed the measured ones by 13% in the median and were mostly too high, most of all in the magnets Fe and FeSn, at 1.7 and 2.6 times the measured."}, "notes": ["BoltzTraP2 interpolated the bands from 711 irreducible k-points. The sums over the Fermi surface are at 300 K, without spin–orbit coupling. The plasma frequency is Drude's, unscreened. All electrons are taken to have one mean free path λ, which isn't calculated. Correlations that make electrons heavier are left out.", "These are the figures of the magnetic order that is given, and can change much with that order.", "The remaining notes are on the crystal's structure and ground state.", "Without a U, r²SCAN can turn an insulating sulfide or selenide with moments into a metal, as r²SCAN did GaV₄S₈ in our tests, though most such metals had no gap in HSE06 either.", "r²SCAN can give a metal moments that are too large, or that the real one lacks, and can choose the wrong order.", "r²SCAN's large moments on Mn made several metals' volumes over 5% too large in our tests."], "structure": {"cell": {"a": 3.798, "b": 5.217, "c": 11.921}, "sites": [["Mn", "4i", 0, 0, 0.1719], ["Te", "2b", 0, 0.5, 0.5], ["Se", "4j", 0.5, 0, 0.3154]], "relaxed_in": "r²SCAN", "starting_structure": "a calculated one from the Alexandria database"}, "values": {"plasma_frequency_eV": 3.24, "rms_fermi_velocity_1e5_m_per_s": 4.99, "resistivity_times_mean_free_path_1e-16_ohm_m2": 25.2, "lowest_plasma_frequency_eV": 2.6, "highest_plasma_frequency_eV": 3.54, "resistivity_times_mean_free_path_along_best_axis_1e-16_ohm_m2": 21.3, "resistivity_times_mean_free_path_along_worst_axis_1e-16_ohm_m2": 35.6, "spin_polarisation_of_current_percent": 100}, "ground_state": {"method": "r²SCAN", "program": "dft", "energy_above_hull_meV_per_atom": 137, "magnetic_order": "ferromagnetic"}, "notes_on_the_results": {"notes": ["The plasma frequency is 3.54 eV along b, 3.48 along a and 2.60 along c, with a root mean square of 3.24.", "The resistivity times λ is 21.3 × 10⁻¹⁶ Ω m² along a, 22.6 along b and 35.6 along c, with a harmonic mean of 25.2.", "The mean plasma frequency is 3.24 eV for the majority spin and 0.01 eV for the minority spin, which add in squares. In these sums the two spins have 0.38 and 0.00 states per eV and atom. With one relaxation time, the current's spin polarisation is 100%, in favour of the majority spin."]}, "run_times": {"this_property": ["r²SCAN single point with band energies, 5 runs (5 atoms, 960 k-points, spin-polarised): from 11 s (bands at 110 k-points) to 32 s (bands at 308 k-points) on 16 vCPUs, summing to 96 s.", "BoltzTraP2, band interpolation and Boltzmann transport, 3 runs (5 atoms, 8 bands): from 8 s (110 irreducible k-points) to 12 s (711 irreducible k-points) on 4 vCPUs (AMD EPYC), summing to 29 s.", "Together these used 28 vCPU-minutes."]}}